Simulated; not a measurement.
{"formula": "Zr5TiN6", "space_group": "C2/m", "property": "Bader charges", "method": {"name": "r²SCAN, with Bader's analysis of the density", "program": "our DFT code", "known_error": "In our tests on over 100 crystals, our DFT code's and VASP's mean charges of an element differed by 0.01 e in the median, and by about 0.3 e at most, in perchlorates, where our DFT code's match a calculation with all the electrons."}, "notes": ["A Bader charge is not an oxidation state: in a salt it's usually smaller, and in an alloy it also counts how the atoms share the space.", "Our own script averages the atoms' charges, and gives any maximum of the density on a bond between two like atoms of a non-metal or metalloid to those atoms.", "Electrons between the atoms, as in an electride, count as an atom's unless the density has a maximum there."], "values": {"mean_charges_e": {"Zr": 2.0, "Ti": 1.75, "N": -1.96}, "mean_basin_volumes_Å3": {"Zr": 11.3, "Ti": 8.7, "N": 12.5}}, "structure": {"cell": {"a": 5.563, "b": 9.625, "c": 5.55, "beta": 109.48}, "sites": [["Zr", "2a", 0, 0, 0], ["Zr", "4g", 0, 0.3351, 0], ["Zr", "4h", 0, 0.1663, 0.5], ["Ti", "2d", 0, 0.5, 0.5], ["N", "4i", 0.2547, 0, 0.7459], ["N", "8j", 0.245, 0.3363, 0.7448]], "relaxed_in": "r²SCAN", "starting_structure": "a calculated one from the Alexandria database"}, "ground_state": {"method": "r²SCAN", "program": "our DFT code", "energy_above_hull_meV_per_atom": 44, "magnetic_order": "none"}, "run_times": {"this_property": ["Our DFT code, r²SCAN single point with Bader charges (12 atoms, 600 k-points): 14 s on 16 vCPUs (AMD EPYC)."]}}